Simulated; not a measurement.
{"formula": "ZrSnS3", "space_group": "Pnma", "property": "relaxed structure and ground state", "method": {"name": "BEEF-vdW", "program": "VASP 6.6.1", "in_general": "The crystal is relaxed with density functional theory in VASP, a plane-wave PAW code, using BEEF-vdW, a nonlocal van der Waals functional that was trained on molecules, solids and surfaces, with spin. DFT starts from a learned potential's guess (PET-MAD or PET-OMat) where that lies near the starting structure, and from the starting structure too where the guess goes far. A few collinear magnetic orders are tried wherever a moment survives, and the relaxation keeps the starting symmetry unless such an order lowers it. All this is at 0 K, for perfectly ordered crystals, without zero-point energy, spin–orbit coupling or a Hubbard U. VASP gives the energies, forces and stresses, and our own optimiser moves the atoms and the cell, with the stress corrected for the finite cutoff."}, "values": {"volume_Å3_per_atom": 25.89, "density_g_per_cm3": 3.93, "formation_energy_eV_per_atom": -1.164, "band_gap_eV": 1.19, "least_direct_gap_eV": 1.19, "magnetic_order": "none"}, "structure": {"cell": {"a": 9.569, "b": 3.77, "c": 14.355}, "sites": [["Zr", "4c", 0.1564, 0.25, 0.0487], ["Sn", "4c", 0.0559, 0.25, 0.6653], ["S", "4c", 0.0125, 0.25, 0.8957], ["S", "4c", 0.1789, 0.25, 0.4941], ["S", "4c", 0.2649, 0.25, 0.2113]], "relaxed_in": "BEEF-vdW", "starting_structure": "a measured one from the Crystallography Open Database", "before_relaxation": {"space_group": "Pnma", "cell": {"a": 9.188, "b": 3.717, "c": 13.839}, "sites": [["Zr", "4c", 0.1638, 0.25, 0.0495], ["Sn", "4c", 0.0367, 0.25, 0.6715], ["S", "4c", 0.0123, 0.25, 0.8924], ["S", "4c", 0.1682, 0.25, 0.4918], ["S", "4c", 0.2742, 0.25, 0.2166]]}}, "measured": ["Measured at 295 K: a = 9.188 Å, b = 3.717 Å and c = 13.839 Å (Meetsma et al., Acta Crystallographica C, 1993; COD 2001131). The relaxed volume is 9.6% larger. In the measured cell, the relaxed fractional coordinates put every atom within 0.20 Å of its measured place."], "notes_on_the_results": {"notes": ["Relaxed ZrSnS₃: space group Pnma, 20 atoms in the primitive cell, 25.89 Å³ per atom, 3.93 g/cm³", "Neighbours: Zr has 6 S at 2.56 to 2.61 Å [ZrS₆ octahedron, angles 86 to 94°]. Sn has 4 S (2 at 2.63, 1 at 2.73 and 1 at 3.33 Å) [SnS₃ trigonal pyramid; 2 more S at 3.72 Å]. S1 has 3 Zr (1 at 2.59 and 2 at 2.61 Å) and 1 Sn at 3.33 Å. S2 has 2 Zr at 2.58 Å and 1 Sn at 2.73 Å. S3 has 1 Zr at 2.56 Å and 2 Sn at 2.63 Å. The shortest Zr–Sn distance is 3.73 Å, Zr–Zr 3.77 Å and Sn–Sn 3.77 Å.", "The strongest bonds, judged by their lengths, form chains, and the shortest contact between those is Sn–S at 3.33 Å.", "DFT ends in this structure both from the starting structure and from a learned potential's guess.", "Formation energy: −1.164 eV per atom, from hcp Zr (space group P6_3/mmc), grey Sn (space group Fd-3m) and orthorhombic S₈ (space group Fddd).", "Magnetism: no moments survive from a start with parallel spins.", "Band gap (BEEF-vdW): 1.19 eV, direct, at a point near k = (0.22, 0, 0). Here k is in the reciprocal axes of the conventional cell."]}, "run_times": {"this_calculation": ["VASP, BEEF-vdW single point, 2 runs (20 atoms, 12 k-points, spin-polarised, light settings): 2.5 to 3.0 min each on 32 vCPUs (AMD EPYC).", "The learned potential PET-OMat, finite-difference Hessian to precondition DFT's relaxation, 3 runs (20 atoms): 10 to 12 s each on 4 vCPUs (AMD EPYC), summing to 32 s.", "VASP, BEEF-vdW relaxation, 3 runs (20 atoms): from 6.9 min (8 k-points, 5 steps) to 11 min (48 k-points, 3 steps) on 32 vCPUs (AMD EPYC), summing to 28 min.", "VASP, BEEF-vdW single point with band energies (20 atoms, 20 k-points, bands at 65 k-points): 13 min on 32 vCPUs (AMD EPYC).", "Together these used 25 vCPU-hours."]}}